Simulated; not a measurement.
{"formula": "CdGa2Se4", "space_group": "I-4", "property": "refractive index and optical absorption", "method": {"name": "r²SCAN+rVV10 by independent particles, moved to HSE06's gap, without excitons, local fields, phonons or spin–orbit coupling", "program": "dft", "known_error": "In our tests on 54 crystals with direct gaps over 1.2 eV, it missed the refractive index measured below the gap by 3% on average, while Abbe numbers were about a quarter too high, and absorption near the edge was often only half the measured."}, "notes": ["The onsets share the error of HSE06's gap. In our tests on 150 semiconductors to which it gave 1 to 4 eV, HSE06 missed the measured gap by 0.3 eV on average, and was up to about 1 eV too narrow in ionic ones.", "The remaining notes are on the crystal's structure and ground state.", "The gap in r²SCAN+rVV10 is typically 20 to 30% too narrow, by our tests."], "caution": "Some of these results are doubtful; see the notes after them.", "structure": {"cell": {"a": 5.764, "c": 10.745}, "sites": [["Cd", "2a", 0, 0, 0], ["Ga", "2b", 0, 0, 0.5], ["Ga", "2c", 0, 0.5, 0.25], ["Se", "8g", 0.2399, 0.2251, 0.3611]], "relaxed_in": "r²SCAN+rVV10", "starting_structure": "a measured one from the Crystallography Open Database"}, "values": {"refractive_index_at_long_wavelengths": 2.57, "electronic_permittivity": 6.59, "refractive_index_at_589_nm": 2.78, "refractive_index_at_589_nm_by_polarisation": {"across c": 2.78, "along c": 2.77}, "birefringence_at_long_wavelengths": 0.012, "birefringence_at_589_nm": 0.015, "abbe_number": null, "onset_of_direct_absorption_at_1_per_μm_eV": 2.48, "onset_above_band_gap_eV": 0.04, "onset_of_direct_absorption_at_10_per_μm_eV": 3.46, "direct_absorption_at_589_nm_per_μm": 0, "efficiency_of_an_ideal_solar_cell_0.5_μm_thick_by_direct_absorption_percent": 12.6}, "measured": ["Measured: electronic permittivity 6.2 (along c).", "Measured: electronic permittivity 6.7 (in the basal plane)."], "ground_state": {"method": "r²SCAN+rVV10", "program": "dft", "energy_above_hull_meV_per_atom": 0, "magnetic_order": "none"}, "notes_on_the_results": {"notes": ["Every transition is moved up by 0.48 eV, which makes the least direct gap 2.44 eV, as in HSE06. That is also its band gap.", "The transition across r²SCAN+rVV10's least direct gap, at Γ, is allowed: its Kane energy 2|p|²/m is 7.80 eV, as a mean over polarisations (12 across c and 0.00 along c). That is summed over the 2 transitions within about 0.03 eV of the lowest. Another strong transition lies only 0.12 eV higher, and isn't counted.", "Some polarisation reaches 1 per μm at 2.46 eV, and at 2.57 eV all of them do, a spread of 0.12 eV. By axis, it is first reached at 2.46 eV across c and 2.57 eV along c.", "Up to 9 eV, the mean ε₂, smoothed, has peaks of 7.5 at 4.1 eV and 11 at 6.2 eV.", "The mean index rises by 0.2495 from 656 to 486 nm, for an Abbe number of 7.1, which doesn't count, since the crystal absorbs at or near those wavelengths.", "Sunlight (AM1.5G) offers 7.0 mA/cm² above the band gap of 2.44 eV, of which a film 500 nm thick on a mirror, with no reflection at its front, absorbs 6.4. With only the radiative loss of a perfect absorber with that gap, a film's efficiency would be 12.6%.", "Spin–orbit coupling, which is left out, narrows the least direct gap by 0.15 eV, and may move the onsets by as much.", "The remaining notes are on the crystal's structure and ground state.", "Only estimates put some other structures of this formula higher, so one may still be lower. They rest partly on a stored DFT result in the DFT code's r²SCAN+D4, shifted by a fit to the scale of the DFT code's r²SCAN+rVV10, and partly on a structure that a learned potential relaxed, and DFT didn't."]}, "run_times": {"this_property": ["HSE06 single point (7 atoms, 4×4×4 k-mesh): 20 s on 16 vCPUs (AMD EPYC).", "r²SCAN+rVV10 single point with independent-particle optics, 2 runs (7 atoms, 5×5×5 k-mesh): 30 s (1 k-point for the optics, 13 empty bands) and 1.8 min (33 empty bands) on 4 vCPUs (AMD EPYC).", "Together these used 15 vCPU-minutes."]}}